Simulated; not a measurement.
{"formula": "Sr2Cu", "space_group": "Pnma", "property": "relaxed structure and formation energy", "method": {"name": "r²SCAN+rVV10", "program": "dft", "known_error": "On crystals of molecules or chains in our tests, it missed measured formation enthalpies by 0.07 eV per atom and volumes by 3% on average. Its competing phases and elements may have used any of our builds. Put on one zero, their energies agreed within 0.13 meV per atom in nine of ten, but about one magnetic run in fifty ended in another state."}, "notes": ["A learned potential took the relaxation's first steps, and DFT finished it. No distortion of lower symmetry was looked for, except any that an order of spins or orbitals brings, so the crystal may be unstable against one.", "In our tests the cohesive energies of 22 transition metals missed by 0.4 eV per atom on average, and a compound carries its elements' errors in proportion.", "The states at the Fermi level are averaged over about 0.1 eV.", "A label such as Sr1 counts that element's sites, in the structure's order."], "values": {"formation_energy_eV_per_atom": null, "cohesive_energy_eV_per_atom": 2.7, "band_gap_eV": 0.0, "states_at_fermi_level_per_eV_per_atom": 0.56, "unenhanced_sommerfeld_coefficient_mJ_per_K2_per_mol_of_atoms": 1.33, "density_g_per_cm3": 3.49, "volume_Å3_per_atom": 37.83, "magnetic_order": "antiferromagnetic", "kind_of_order_is_decided_in_this_method": true, "net_moment_μB_per_formula_unit": 0.0, "dimensions_of_bonding": 1, "is_polar": false, "nearest_neighbours_Å": {"Cu–Cu": 2.45, "Sr–Cu": 3.11}, "neighbours": {"Sr1": "3 Cu (1 at 3.11 and 2 at 3.20 Å)", "Sr2": "3 Cu (1 at 3.14 and 2 at 3.20 Å)", "Cu": "2 Cu at 2.45 Å (123° apart) and 6 Sr (1 at 3.11, 1 at 3.14 and 4 at 3.20 Å)"}, "energy_above_hull_meV_per_atom": null}, "structure": {"cell": {"a": 6.851, "b": 4.303, "c": 15.398}, "sites": [["Sr", "4c", 0.148, 0.25, 0.1629], ["Sr", "4c", 0.3415, 0.25, 0.9096], ["Cu", "4c", 0.4184, 0.25, 0.5116]], "relaxed_in": "r²SCAN+rVV10", "before_relaxation": {"source": "a calculated one from the Alexandria database", "space_group": "Pnma", "cell": {"a": 6.712, "b": 4.361, "c": 15.57}, "sites": [["Sr", "4c", 0.1426, 0.25, 0.1627], ["Sr", "4c", 0.3492, 0.25, 0.9095], ["Cu", "4c", 0.4082, 0.25, 0.5134]]}}, "notes_on_the_results": {"notes": ["The energy above the hull has no value, since the competing phases weren't searched for spins that no one atom holds, which could lower them too. Nor were the elements, so the formation energy, which such spins could change by much of its size, has no value either.", "The strongest bonds, judged by their lengths, form chains, and the shortest contact between those is Sr–Cu at 4.13 Å.", "The spin density's absolute value adds up to 0.72 μB per formula unit, and the moments within atomic spheres, without their signs, to 0.02. Before it's relaxed, this state lies 6.8 meV per atom below the one without spin. Another pattern of the spins is too close in energy to rank, so the pattern is in doubt, and with it the bands near the Fermi level. DFT often gives a metal weak moments that the real one lacks, so this one's may not be real."]}, "run_times": {"relaxation_and_ground_state": ["The learned potential PET-MAD, first guess at the structure, which DFT may not use (12 atoms): 11 s on 4 vCPUs (Intel Xeon).", "r²SCAN+rVV10 single point, 2 runs (12 atoms): 17 s (80 k-points, light settings) and 80 s (24 k-points, spin-polarised) on 4 vCPUs (Intel Xeon).", "r²SCAN+rVV10 single point, 8 runs (12 atoms, 80 k-points, spin-polarised, light settings): 13 to 72 s each on 16 vCPUs, summing to 4.3 min.", "r²SCAN+rVV10 relaxation, 2 runs (12 atoms): 22 s (216 k-points, 3 steps) and 60 s (84 k-points, spin-polarised, 6 steps) on 16 vCPUs (AMD EPYC).", "r²SCAN+rVV10 single point, 22 runs: from 33 s (12 atoms, 216 k-points) to 23 min (24 atoms, 24 k-points, spin-polarised, light settings) on 4 vCPUs (Intel Xeon), summing to 2.4 h.", "r²SCAN+rVV10 relaxation (12 atoms, 216 k-points, spin-polarised, 4 steps): 4.1 min on 16 vCPUs (Intel Xeon).", "r²SCAN+rVV10 single point with band energies (12 atoms, 216 k-points, bands at 126 k-points, spin-polarised): 2.8 min on 16 vCPUs (Intel Xeon).", "Together these used 13 vCPU-hours."]}}